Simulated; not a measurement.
{"formula": "Sr2Al6O11", "space_group": "Pnnm", "property": "point defect", "of": {"defect": "Cl on O's site", "site": ["O", "4g", 0.062, 0.2966, 0]}, "method": {"name": "r²SCAN supercell at one k-point, searched from several starting structures in PBEsol, corrected for its size, and set against HSE06's band edges, with the energies of the states that are stable or nearly so from a larger supercell of 304 atoms", "program": "VASP 6.6.1, with our DFT code for the band edges and the permittivity, and pydefect 0.10.1 for the correction", "known_error": "Twenty donors' levels were 0.15 eV from measured ones on average, but the seven deeper than 0.1 eV were 0.4 off and the worst 1.4; formation energies were 0.5 eV off for Schottky and Frenkel pairs, nearly all in halides, and a like calculation of neutral oxygen vacancies was 0.8 eV off; those tests had no larger supercell."}, "notes": ["The remaining notes are on the crystal's structure and ground state.", "The gap in r²SCAN is typically 20 to 30% too narrow, by our tests."], "structure": {"cell": {"a": 4.883, "b": 21.936, "c": 8.404}, "sites": [["Sr", "4g", 0.0392, 0.1545, 0], ["Sr", "4g", 0.3818, 0.6386, 0], ["Al", "2a", 0, 0, 0], ["Al", "2c", 0, 0.5, 0], ["Al", "4e", 0, 0, 0.3331], ["Al", "8h", 0.0085, 0.4256, 0.321], ["Al", "8h", 0.1191, 0.286, 0.2054], ["O", "4g", 0.062, 0.2966, 0], ["O", "4g", 0.3294, 0.4551, 0], ["O", "4g", 0.3267, 0.0558, 0], ["O", "8h", 0.0033, 0.6537, 0.3187], ["O", "8h", 0.0246, 0.7843, 0.2629], ["O", "8h", 0.1504, 0.9513, 0.163], ["O", "8h", 0.1773, 0.5482, 0.1583]], "relaxed_in": "r²SCAN", "starting_structure": "a measured one from the Crystallography Open Database"}, "values": {"host_band_gap_eV": 5.93, "stable_charges": [1, -1], "further_charges_may_be_stable": true, "transition_levels": [{"charges": "+1/-1", "above_valence_band_eV": 4.91, "below_conduction_band_eV": 1.02}], "formation_energy_with_fermi_level_at_valence_band_top_eV": {"+1": -1.37, "0": 3.58, "-1": 8.45}, "formation_energy_with_fermi_level_in_mid_gap_eV": 1.6, "growth_for_these_energies": {"favours_the_defect": "most", "chemical_potentials_from_elements_at_0_K_eV": {"Cl": -3.69, "O": -5.52}, "in_equilibrium_with": ["solid Sr₄Al₁₄O₂₅ from the Materials Project", "solid SrAl₄ from the Materials Project", "solid SrCl₂ from the Materials Project"]}, "capture_of_a_carrier": {"charge_before": -1, "captures": "hole", "zero_phonon_line_eV": 4.88, "relaxation_energy_eV": 2.93, "mean_phonon_energy_meV": null, "huang_rhys_factor": null, "classical_barrier_to_nonradiative_capture_eV": null, "emission_peak_if_radiative_eV": 1.94, "emission_width_at_300_K_eV": 1.01}}, "ground_state": {"method": "r²SCAN", "program": "our DFT code", "energy_above_hull_meV_per_atom": 0, "magnetic_order": "none"}, "notes_on_the_results": {"notes": ["Charges from +1 to −1 were calculated, in a supercell of 152 atoms whose images lie 9.7 Å apart. There, at one mean-value k-point, away from Γ, VASP relaxed 39 defect structures with PBEsol, and then, with r²SCAN, the best at each charge that the defect held. A relaxation stops, often at its first step in the second functional, once it is predicted to gain under 4 meV more in the first or 8 meV in the second, and that gain is counted. One that runs out of steps may have up to 50 meV left. The size correction (after Kumagai and Oba) uses a static permittivity of 9.9 to 11.2 by axis. Each of three sites of O had its own search through the charges. The numbers here are for the site O1, on which the defect costs least in r²SCAN, to within 0.05 eV, at a charge of −1. Of the seven sites that O has, only three were calculated.", "Aligned by the mean electrostatic potential, HSE06's valence-band top lies 0.83 eV below r²SCAN's, and its conduction-band bottom 0.16 eV above r²SCAN's, whose gap is 4.95 eV with the supercell's settings. Unless it is said below, a deep level stays put while those edges move, so its depth changes by that edge's shift.", "With r²SCAN, VASP also relaxed the states that are stable or nearly so in a larger supercell, of 304 atoms whose images lie 12.9 Å apart, and corrected them likewise. That changed their energies by −0.01 eV at +1, −0.08 eV at 0 and −0.01 eV at −1. The results include those changes, while the structures, the relaxation that follows a capture and any other state's energy are the first cell's. Counting from the valence-band top, the first cell alone gave (+1/−1) at 4.91 eV.", "The level (+1/−1) takes more than one electron at once, but there the charge 0 lies 0.04 eV higher, so near that a negative U isn't shown.", "At a charge of +1, it has 2 Al at 2.26 Å and 2 Sr at 2.82 to 3.09 Å, where O had 2 Al at 1.76 Å and 2 Sr at 2.59 to 3.07 Å, and lies 0.4 Å off the site. At a charge of −1, it has 4 Al at 2.61 to 3.11 Å, 7 O at 2.76 to 2.98 Å and 3 Sr at 2.89 to 3.09 Å, where O had 2 Al at 1.76 Å, 1 Sr at 2.59 Å and 2 O at 2.86 Å (of which 2 Al are now 3.24 Å away), and lies 2.7 Å off the site.", "At a charge of −1 the defect can capture a hole from the valence-band top, which frees 4.88 eV. The atoms then rearrange, by 20.6 amu^½ Å in mass-weighted distance, and give 2.93 eV to phonons, so the emission peaks at 1.94 eV. Of that relaxation, 0.27 eV is the correction for the cell's size, mostly for the ions' polarisation beyond it. The motion and its forces are only those within the cell. An atom moves by 1.5 Å or more, so that distance is too long if a like site lies nearer. By the forces that set off that motion, the phonons' mean energy is 43 meV, and so the Huang–Rhys factor is 68. That makes the band 0.84 eV wide at half its height in the cold, and 1.01 eV at 300 K. The two states' parabolas cross 0.32 eV up, which is the classical barrier to capture without light. Any error in HSE06's gap passes into these energies. This capture is at the level (0/−1), 4.88 eV above the valence-band top and 1.06 eV below the conduction-band bottom. That isn't among the levels above, since the state at a charge of 0 misses being stable by 0.04 eV where it comes nearest. In that state, with one unpaired electron and 31% of the atoms' spin on one Al, it has 2 Al at 2.17 to 2.83 Å and 2 Sr at 2.83 to 3.07 Å, where O had 2 Al at 1.76 Å and 2 Sr at 2.59 to 3.07 Å, and one Al atom has moved 1.0 Å away from the defect's site. One pair of parabolas doesn't describe so long a move, so the phonons' energy, the Huang–Rhys factor and the barrier can't be trusted. The hole is taken from its band's edge, though by this method it first traps itself in this crystal, by 1.22 eV, which would lower the zero-phonon line by as much. In our tests in GaN, this method's emission peaks were 0.15 to 0.9 eV too low.", "The levels on the other sites are only for information, and are from r²SCAN's energies in the first supercell, counted from HSE06's valence-band top. On O6 it costs 0.11 eV more in mid-gap, and has (+1/−1) at 5.50 eV. On O7 it costs 0.49 eV more in mid-gap, and has (+1/−1) unsettled at 5.23 eV. So a lower state on another site may have been missed.", "Cl₂ and O₂ are taken as no richer than at 1000 K and 1 bar, and all else is at 0 K. With the Fermi level less than 1.37 eV above the valence-band top its energy is below zero, so it would form until it had pushed the Fermi level back.", "At a charge of −1 it has moved so far that it is really an interstitial beside a vacancy. Only the nearest neighbours are listed, so longer bonds may be left out. An element's sites are numbered in the order in which the structure lists them. HSE06 often makes so wide a gap too narrow, by a few tenths of an eV or, in the widest, by over 2 eV, so levels may lie further from one edge or both than is given, and one just inside the true gap may be missed. The edges' error also passes into the formation energies of charged states, and of those with a shallow or localised carrier."]}, "run_times": {"this_property": ["Our DFT code, r²SCAN single point (76 atoms, 12 k-points): 35 s on 4 vCPUs (Intel Xeon 6975P-C).", "Our DFT code, HSE06 single point with band energies (76 atoms, 8 k-points, bands at 4 k-points): 5.3 min on 32 vCPUs (AMD EPYC).", "Our DFT code, r²SCAN single point with band energies (76 atoms, 24 k-points, bands at 4 k-points): 20 s on 16 vCPUs (AMD EPYC).", "Our DFT code, r²SCAN DFPT Γ-point phonons, permittivity and Born charges with their ground state (76 atoms, 12 k-points, further k-points of its own for the field's response): 8.7 min on 16 vCPUs (AMD EPYC).", "pydefect, finite-size charge corrections, 48 runs: 2 to 6 s each on 4 vCPUs, summing to 2.1 min.", "Its runs, timed or not, include those on the perfect crystal, and any on an element, but not those behind its hull of competing phases."]}}